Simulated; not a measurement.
{"formula": "SeO2", "space_group": "P4_2/mbc", "property": "Seebeck coefficient against doping and temperature", "of": {"carriers": "holes"}, "method": {"name": "Boltzmann equation at a constant relaxation time, on HSE06's bands with spin–orbit coupling, as our own script fitted them to its levels and r²SCAN's", "program": "The DFT code and BoltzTraP2 26.3.1", "known_error": "In our only tests with gaps over 1 eV in r²SCAN, on three oxides and TiCoSb, whose gaps reach 2.2 eV, it fell short of all 14 measured coefficients, typically by a third. Our checks add no k-points between the lines that a note describes, so a value can occasionally be off by several times what they show, above all where many bands cross near an edge, as in a supercell."}, "notes": ["Each mass is that of one parabolic band with as many holes and the same conductivity or Seebeck coefficient.", "The values without an axis are for grains of all orientations side by side.", "While one sign of carrier conducts, the coefficient depends on how the relaxation time changes with energy, and not on its length. The second set of values has scattering in proportion to the density of states, which in doped crystals missed measurements by more, nearly always falling short, and sometimes had the wrong sign.", "Doping only moves the Fermi level in the static crystal's bands, which is crude at 10²¹ per cm³. Phonon drag and polarons are left out, and whether the crystal can be so doped or so heated isn't calculated.", "The remaining notes are on the crystal's structure and ground state.", "The gap in r²SCAN+rVV10 is typically 20 to 30% too narrow, by our tests."], "caution": "Some of these results are doubtful; see the notes after them.", "structure": {"cell": {"a": 8.283, "c": 5.065}, "sites": [["Se", "8h", 0.1352, 0.207, 0], ["O", "8g", 0.3622, 0.8622, 0.25], ["O", "8h", 0.0586, 0.8278, 0]], "relaxed_in": "r²SCAN+rVV10", "starting_structure": "a calculated one from the Materials Project"}, "values": {"net_doping_per_cm3": [1e+18, 1e+19, 1e+20, 1e+21], "seebeck_coefficient_microvolt_per_K": {"300 K": [616, 419, 227, 82], "600 K": [716, 518, 322, 148], "900 K": [777, 579, 382, 196]}, "seebeck_coefficient_with_scattering_by_density_of_states_microvolt_per_K": {"300 K": [564, 366, 176, 37], "600 K": [650, 452, 257, 81], "900 K": [707, 509, 312, 129]}, "seebeck_coefficient_by_axis_microvolt_per_K": {"a": {"300 K": [620, 423, 232, 87], "600 K": [725, 527, 331, 158], "900 K": [788, 589, 392, 207]}, "c": {"300 K": [607, 409, 217, 66], "600 K": [691, 493, 296, 114], "900 K": [740, 542, 345, 155]}}, "conductivity_over_relaxation_time_1e18_per_ohm_m_s": {"300 K": [0.017, 0.17, 1.7, 15], "600 K": [0.015, 0.15, 1.5, 13], "900 K": [0.012, 0.12, 1.2, 11]}, "conductivity_over_relaxation_time_by_axis_1e18_per_ohm_m_s": {"a": {"300 K": [0.019, 0.19, 1.8, 17], "600 K": [0.017, 0.17, 1.6, 15], "900 K": [0.014, 0.14, 1.4, 13]}, "c": {"300 K": [0.015, 0.15, 1.5, 11], "600 K": [0.011, 0.11, 1.1, 8.6], "900 K": [0.008, 0.08, 0.78, 6.4]}}, "fermi_level_below_the_valence_band_top_eV": {"300 K": [-0.12, -0.06, 0.01, 0.12], "600 K": [-0.3, -0.18, -0.06, 0.09], "900 K": [-0.51, -0.34, -0.15, 0.05]}, "conductivity_mass_in_electron_masses": {"300 K": [1.6, 1.6, 1.6, 1.9], "600 K": [1.9, 1.9, 1.9, 2.2], "900 K": [2.3, 2.3, 2.4, 2.6]}, "seebeck_mass_in_electron_masses": {"300 K": [2.6, 2.6, 2.6, 2.8], "600 K": [2.8, 2.8, 2.8, 3.0], "900 K": [3.0, 3.0, 3.0, 3.1]}, "highest_power_factor_over_relaxation_time_1e10_W_per_m_K2_s": {"300 K": 11, "600 K": 28, "900 K": 42}, "doping_at_that_power_factor_per_cm3": {"300 K": 4e+20, "600 K": 1e+21, "900 K": 1e+21}, "seebeck_coefficient_at_that_power_factor_microvolt_per_K": {"300 K": 128, "600 K": 148, "900 K": 196}, "gap_of_these_bands_eV": 5.05}, "ground_state": {"method": "r²SCAN+rVV10", "program": "dft", "energy_above_hull_meV_per_atom": 0, "magnetic_order": "none"}, "notes_on_the_results": {"notes": ["The bands are r²SCAN's, corrected by a fit to HSE06's own levels at 36 k-points. Near the edges the fit misses a point that is left out of it by about 5 meV, on average.", "The bands have a gap of 5.05 eV, against a gap of 4.04 eV in r²SCAN with spin–orbit coupling.", "Within 0.3 eV of their top, the valence bands have maxima at Z (one valley, shared by 2 bands) and at a point near k = (0.33, 0.02, 0.5) (4 valleys, 0.26 eV lower). Here k is in the reciprocal axes of the conventional cell. Valleys with a barrier of under 15 meV between them count as one. Where two bands cross, the interpolation can make the crossing look like a valley.", "The sums count the calculated bands' states within 1.2 eV of the band edges, with BoltzTraP2's limit on the Fermi function's argument (fd._FD_XMAX) set to 60. For the second set, our script finds the mean squared velocity at each energy in bins of 0.005 meV, on up to eight randomly shifted k-meshes.", "BoltzTraP2 interpolated the bands from 279 k-points that symmetry leaves distinct, and misses further points near the edges by about 2 meV. The crystal's lattice planes lie up to 8.3 Å apart, so each k-point near a band edge was put on a line of 16 across the zone, at right angles to those planes. As a check, the sums were repeated with lines of half as many, with other random shifts. That changes the given tables of Seebeck coefficients and conductivities by 4% or less, with a coefficient's size taken as at least 86 μV/K and at most 500.", "The highest power factor is sought among the dopings of 10¹⁷ to 10²¹ per cm³ that give the coefficient the carriers' own sign, and leave the Fermi level within 0.5 eV of the gap. At 600 and 900 K it is still rising at one of those limits.", "The remaining notes are on the crystal's structure and ground state.", "The crystal's relaxation began in space group Pbam with 24 atoms in the primitive cell, and ended within 0.03 Å of the higher symmetry of space group P4_2/mbc."]}, "run_times": {"this_property": ["r²SCAN single point, 2 runs (24 atoms): 7 s (24 k-points) and 12 s (128 k-points) on 4 vCPUs (AMD EPYC).", "r²SCAN single point with band energies (24 atoms, 24 k-points, bands at 38 k-points): 9 s on 16 vCPUs (AMD EPYC).", "r²SCAN single point with band energies (24 atoms, 24 k-points, bands at 10 k-points): 7 s on 4 vCPUs (AMD EPYC).", "r²SCAN+SOC single point with band energies, 9 runs (24 atoms, 24 k-points): from 13 s (bands at 6 k-points) to 1.8 min (bands at 64 k-points) on 16 vCPUs, summing to 6.5 min.", "Gaussian-process model of a hybrid's correction to the bands, 3 runs: 1 to 2 s each on 4 vCPUs (AMD EPYC), summing to 5 s.", "HSE06+SOC single point with band energies, 4 runs (24 atoms, 12 k-points, light settings): from 90 s (bands at 6 k-points) to 1.8 min (bands at 9 k-points) on 32 vCPUs (AMD EPYC), summing to 6.6 min.", "BoltzTraP2, band interpolation and Boltzmann transport, 2 runs (24 atoms, 21 bands): 35 s (279 irreducible k-points) and 40 s (141 irreducible k-points) on 4 vCPUs (AMD EPYC).", "BoltzTraP2, band interpolation and search for valleys (24 atoms, 21 bands, 94 irreducible k-points): 4 s on 4 vCPUs (AMD EPYC).", "Together these used 5.4 vCPU-hours."]}}